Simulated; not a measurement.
{"formula": "PrCu3Fe4O12", "space_group": "Im-3", "property": "infrared spectrum", "method": {"name": "r²SCAN+U (U = 2.5 eV on Fe), from the harmonic vibrations at Γ and the Born charges, with those charges from Berry phases, and with the electronic permittivity in HSE06", "program": "our DFT code", "known_error": "In our tests of r²SCAN on 200 measured infrared and Raman lines of 41 crystals, half of the frequencies were within 1.6% and nine in ten within 7%, soft ones worst, but no intensity was compared with a measurement; none of those tests used our PAW files with 4f in the core or was on a magnet."}, "notes": ["In our tests HSE06's electronic permittivity was 5% below the measured one in MnO, and 7 to 25% below PBEsol+U's in four oxides.", "By symmetry, the optical modes are 2Ag + 2Eg + 4Tg, seen in Raman spectra alone; 11Tu, seen in infrared spectra alone; and 2Au + 2Eu, seen in neither.", "Only a few kinds of bond are examined in naming a mode's motion, so it may also stretch others.", "The lines are at their harmonic, transverse frequencies. Stability away from Γ wasn't calculated. Intensities are areas, averaged over directions and for a mole of the formula as it's written. A relative one has the largest as 100, and is null where symmetry forbids the line. Only the main shares of the kinetic energy are given.", "The remaining notes are on the crystal's structure and ground state.", "The measured crystal that matches it was made under high pressure, and may be only metastable at normal pressure.", "Pr is calculated as trivalent, with its 4f electrons held in the core, so their moment and levels are left out. Its PAW file is pslibrary's, regenerated with an added f projector that was set by agreement with VASP.", "Pr's filled 4f level can really lie above the anions' bands, and narrow the gap greatly.", "In our tests on oxides, the gap in r²SCAN with a U missed measured ones by 0.5 eV on average, and was about as often too wide as too narrow.", "r²SCAN+U can choose the wrong magnetic order, or give one to a crystal that really has none."], "values": {"infrared_active_lines": 11, "strongest_line_cm-1": 479, "its_intensity_km_per_mol": 11247, "total_intensity_km_per_mol": 19344, "highest_polar_longitudinal_frequency_cm-1": 645, "lines": [{"frequency_cm-1": 115, "symmetry": "Tu", "relative_intensity": 2, "raman_active": false, "kinetic_energy": "Pr 63%, Fe 20%"}, {"frequency_cm-1": 152, "symmetry": "Tu", "relative_intensity": 1, "raman_active": false, "kinetic_energy": "Cu 59%, Fe 27%"}, {"frequency_cm-1": 160, "symmetry": "Eu", "relative_intensity": null, "raman_active": false, "kinetic_energy": "Fe 93%"}, {"frequency_cm-1": 181, "symmetry": "Tu", "relative_intensity": 0, "raman_active": false, "kinetic_energy": "Cu 62%, O 27%"}, {"frequency_cm-1": 213, "symmetry": "Au", "relative_intensity": null, "raman_active": false, "kinetic_energy": "Fe 89%"}, {"frequency_cm-1": 231, "symmetry": "Tu", "relative_intensity": 11, "raman_active": false, "kinetic_energy": "Fe 59%, Cu 35%"}, {"frequency_cm-1": 263, "symmetry": "Tg", "relative_intensity": null, "raman_active": true, "kinetic_energy": "O 100%"}, {"frequency_cm-1": 288, "symmetry": "Tu", "relative_intensity": 37, "raman_active": false, "kinetic_energy": "Fe 50%, O 40%"}, {"frequency_cm-1": 311, "symmetry": "Tu", "relative_intensity": 0, "raman_active": false, "kinetic_energy": "Fe 75%"}, {"frequency_cm-1": 344, "symmetry": "Tu", "relative_intensity": 0, "raman_active": false, "kinetic_energy": "O 59%, Cu 21%, Fe 20%"}, {"frequency_cm-1": 367, "symmetry": "Eg", "relative_intensity": null, "raman_active": true, "kinetic_energy": "O 100%"}, {"frequency_cm-1": 414, "symmetry": "Tu", "relative_intensity": 15, "raman_active": false, "kinetic_energy": "O 63%, Cu 28%"}, {"frequency_cm-1": 420, "symmetry": "Tg", "relative_intensity": null, "raman_active": true, "kinetic_energy": "O 100%"}, {"frequency_cm-1": 463, "symmetry": "Au", "relative_intensity": null, "raman_active": false, "kinetic_energy": "O 89%"}, {"frequency_cm-1": 468, "symmetry": "Ag", "relative_intensity": null, "raman_active": true, "kinetic_energy": "O 100%"}, {"frequency_cm-1": 476, "symmetry": "Tg", "relative_intensity": null, "raman_active": true, "kinetic_energy": "O 100%", "motion": "stretches Cu–O"}, {"frequency_cm-1": 479, "symmetry": "Tu", "relative_intensity": 100, "raman_active": false, "kinetic_energy": "O 86%"}, {"frequency_cm-1": 496, "symmetry": "Eu", "relative_intensity": null, "raman_active": false, "kinetic_energy": "O 93%"}, {"frequency_cm-1": 558, "symmetry": "Ag", "relative_intensity": null, "raman_active": true, "kinetic_energy": "O 100%", "motion": "stretches Cu–O"}, {"frequency_cm-1": 580, "symmetry": "Tu", "relative_intensity": 2, "raman_active": false, "kinetic_energy": "O 77%, Cu 22%", "motion": "stretches Cu–O"}, {"frequency_cm-1": 580, "symmetry": "Tg", "relative_intensity": null, "raman_active": true, "kinetic_energy": "O 100%"}, {"frequency_cm-1": 591, "symmetry": "Eg", "relative_intensity": null, "raman_active": true, "kinetic_energy": "O 100%", "motion": "stretches Cu–O"}, {"frequency_cm-1": 593, "symmetry": "Tu", "relative_intensity": 3, "raman_active": false, "kinetic_energy": "O 86%", "motion": "stretches Cu–O"}]}, "structure": {"cell": {"a": 7.412}, "sites": [["Pr", "2a", 0, 0, 0], ["Cu", "6b", 0, 0.5, 0.5], ["Fe", "8c", 0.25, 0.25, 0.25], ["O", "24g", 0, 0.1667, 0.312]], "relaxed_in": "r²SCAN+U (U = 2.5 eV on Fe)", "starting_structure": "a measured one from the Crystallography Open Database"}, "ground_state": {"method": "r²SCAN+U", "program": "our DFT code", "energy_above_hull_meV_per_atom": 0, "magnetic_order_without_4f_moments": "antiferromagnetic"}, "notes_on_the_results": {"notes": ["The Born charges, as means over directions and each element's atoms, are 4.35 for Pr, 2.03 for Cu, 4.53 for Fe and −2.38 for O. A line's dipole needn't follow from the mean Born charges, since their principal values run from 1.25 to 3.27 for Cu and from −3.06 to −1.25 for O. A flat surface's strongest phonon polariton, at which the permittivity is −1, lies at 630 cm⁻¹."]}, "run_times": {"this_property": ["Our DFT code, r²SCAN+U finite-difference Γ-point phonons with their ground state (40 atoms, 54 k-points, spin-polarised): 25 min on 16 vCPUs (AMD EPYC).", "Our DFT code, r²SCAN+U single point with Berry-phase polarisation, 9 runs (40 atoms, 5×5×5 k-mesh, spin-polarised): 35 s to 2.7 min each on 16 vCPUs, summing to 18 min.", "Our DFT code, HSE06 single point (40 atoms, 3×3×3 k-mesh, spin-polarised): 5.2 min on 16 vCPUs (AMD EPYC).", "Our DFT code, HSE06 DFPT permittivity and Born charges with their ground state (40 atoms, 3×3×3 k-mesh, spin-polarised): 26 min on 32 vCPUs (AMD EPYC).", "Together these used 27 vCPU-hours."]}}